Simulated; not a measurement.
{"formula": "Zr3Ti2Ge3", "space_group": "P6_3/mcm", "property": "plasma frequency and Fermi velocity", "method": {"name": "r²SCAN", "program": "The DFT code and BoltzTraP2 26.3.1", "known_error": "In our tests on 28 metals, its plasma frequencies missed the measured ones by 13% in the median and were mostly too high, most of all in the magnets Fe and FeSn, at 1.7 and 2.6 times the measured."}, "notes": ["BoltzTraP2 interpolated the bands from 171 irreducible k-points. The sums over the Fermi surface are at 300 K, without spin–orbit coupling. The plasma frequency is Drude's, unscreened. All electrons are taken to have one mean free path λ, which isn't calculated. Correlations that make electrons heavier are left out."], "values": {"plasma_frequency_eV": 2.54, "rms_fermi_velocity_1e5_m_per_s": 3.19, "resistivity_times_mean_free_path_1e-16_ohm_m2": 25.3, "lowest_plasma_frequency_eV": 2.32, "highest_plasma_frequency_eV": 2.94, "resistivity_times_mean_free_path_along_best_axis_1e-16_ohm_m2": 18.4, "resistivity_times_mean_free_path_along_worst_axis_1e-16_ohm_m2": 31.1}, "structure": {"cell": {"a": 7.882, "c": 5.393}, "sites": [["Zr", "6g", 0.2522, 0, 0.25], ["Ti", "4d", "1/3", "2/3", 0], ["Ge", "6g", 0.604, 0, 0.25]], "relaxed_in": "r²SCAN", "starting_structure": "a calculated one from the Open Quantum Materials Database"}, "ground_state": {"method": "r²SCAN", "program": "dft", "energy_above_hull_meV_per_atom": 0, "magnetic_order": "none"}, "notes_on_the_results": {"notes": ["The plasma frequency is 2.32 eV in the ab plane and 2.94 along c, with a root mean square of 2.54. On their own k-mesh, these sums have 0.44 states per eV and atom at the Fermi level.", "The resistivity times λ is 31.1 × 10⁻¹⁶ Ω m² in the ab plane and 18.4 along c, with a harmonic mean of 25.3."]}, "run_times": {"this_property": ["r²SCAN single point with band energies, 5 runs (16 atoms, 200 k-points): from 9 s (bands at 35 k-points) to 26 s (bands at 320 k-points) on 16 vCPUs (AMD EPYC), summing to 90 s.", "BoltzTraP2, band interpolation and Boltzmann transport, 3 runs (16 atoms, 8 bands): from 2 s (35 irreducible k-points) to 4 s (171 irreducible k-points) on 4 vCPUs (AMD EPYC), summing to 9 s.", "Together these used 25 vCPU-minutes."]}}